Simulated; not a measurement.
{"defect": "a dangling bond on Si, backed by three N", "passivant": "H", "place": "5.4 Å into the amorphous Si₃N₄ from interface 1, Si₃N₄ under SiO₂", "stack": "SiO₂ on Si₃N₄ (model 2)", "series": ["one dangling bond's passivants (at H97, a dangling bond on Si, backed by three N) in a stack of SiO₂ on Si₃N₄ (model 2), by the passivant", "H on the dangling bonds in a stack of SiO₂ on Si₃N₄ (model 2)"], "model": "The clean cell has 264 atoms and is 11.3 × 11.3 Å in the plane. It repeats 14 Å of amorphous Si₃N₄ and 12 Å of amorphous SiO₂, with no vacuum. The two glasses are one small, fully bonded network, of about 2.8 g/cm³ in the nitride and 2.3 in the oxide. 11% of the nitride's atoms are H, which its band edges and permittivity leave out. The cell is one of 48 networks that were annealed by switching bonds under a model of springs, with 17 H atoms on chosen sorts of site. The learned potential PET-MAD relaxed the lowest, and r²SCAN chose among eight for a low energy, a clean gap and a usual density. The cell was aged until 47 anneals and pushes with PET-MAD proposed nothing that r²SCAN put 0.01 eV lower. r²SCAN then relaxed its atoms and its period. A real interface has many local structures, and this is only one.", "method": "Plane-wave PAW DFT in our DFT code, with waves that fade out about a cutoff of 510 eV and end at 561, the one k-point (¼, ¼, ¼) and 0.01 eV of Gaussian smearing. The meta-GGA r²SCAN and the screened hybrid HSE06 each relaxed all the atoms, at a fixed lattice. The learned potential PET-MAD, which knows no charge, relaxed 12 starts of the bare defect and 13 with the passivant, and proposed their forms. Rough neutral single points, and then the relaxed states' orbitals, suggested which charges could be stable with the Fermi level between about -0.3 and 4.7 eV on HSE06's scale below. No charge past ±4 was tried, nor past ±2 in a cell that differs from the clean one only by an O atom or an added H. r²SCAN relaxed the likeliest forms, and any that were built by rule, with the charge +1, 0 or −1 when bare and 0 with the passivant. In each charge that the passivated one held, it also relaxed any new form among the lowest two that another learned potential found from those forms and 32 or more distortions. In the end each charge's Gaussian was moved across the layers from the defect's centre, by its fitted dipole over that charge and by 4 Å at most. The dipole was fitted again there, and that correction is the one used unless it gave a lower energy. The forms were then ranked again. HSE06 relaxed the lowest of them, and further starts. Each charge's lowest state was then solved again with a free spin and a search for lower electronic states. A charge counts only if it stays at the defect, and its periodic images are removed by this study's own solution of Komsa and Pasquarello's model for layered dielectrics. The single points are only of the charges that HSE06 holds. So small a cell can't show a shallow level. A layer's band edges are calculated apart, in the same functional on a k-mesh, and lined up by the potential at its inner atoms. They are the bulk material's, and lack a thin layer's confinement, though a monolayer's are those of the lone sheet. A crystal's have r²SCAN's shift from spin–orbit coupling, which nothing else has, and a glass's lie in the tails of its bands. No energy has vibrations or temperature.", "known_errors": "Against 10 measured activation energies of H₂'s reaction with dangling bonds and of the H's loss, with zero-point terms, HSE06 was 0.35 eV off on average (16% of their size). That missed our marks, but beat predicting no change between like cases. The others' mean misses were: HISS 0.36 eV (17%), r²SCAN 0.39 eV (18%). At the Si and Ge of a channel, its barriers counted from H₂ in the gas were on average 0.33 eV too low (21%), and its energies to free an H atom 0.48 eV too high (18%). Some of the measured barriers count from H₂ dissolved in the oxide, which could move that first error by 0.1 eV (6%) either way. Those are all in Si, SiGe, SiC or SiO₂, and no other material's, passivant's or step's energy was checked. r²SCAN's anharmonic X–H stretches were on average 2.6% from 12 measured ones, some of them on free surfaces. That failed our check, as it did no better between like cases than predicting no change. Against 10 measured levels of dangling bonds at Si and SiC under SiO₂, HSE06 was 0.58 eV off on average (28% of the gap). That failed our check, as it did no better between like cases than predicting no change. On Si its +1/0 levels were on average 0.31 eV too low (28%), and its 0/−1 levels 0.13 eV too high (12%). On SiC those of a C adatom over a second-layer C, which may not be the measured centre, were 2.01 eV too high (62%). Against 46 measured levels of main-group defects in bulk crystals, placed in the middle of such stacks' channels, HSE06 gave a value for 43, and was 0.13 eV off on average (7% of the gap). That missed our marks, but beat predicting no change between like cases. Against 24 measured levels of transition metals placed likewise, HSE06 was 0.18 eV off on average (13% of the gap). That passed our check. Against 9 measured levels in insulators, which are less surely assigned, HSE06 gave a value for 7, and was 0.54 eV off on average (8% of the insulator's calculated gap), mostly too low. That missed our marks, but beat predicting no change between like cases. Against 36 measured valence offsets at insulators, HSE06 was 0.73 eV off on average (36% of their size), mostly too low. That missed our marks, but beat predicting no change between like cases. HSE06's isotropic hyperfine couplings were a median of 22% from 9 measured ones. That missed our marks, but beat predicting no change between like cases. This stack's HSE06 barrier for holes from amorphous Si₃N₄ into amorphous SiO₂, as a mean over its interfaces, is 0.03 eV (1%) over one laboratory's measurement. At the nitride's K centre (a dangling bond on Si with three N behind it), HSE06 had the neutral's spin on that Si, as measured, at 6 of 6 sites, and the measured negative U at 2 of 6 sites (with no value at 1). The mean of its two levels was 1.22 eV too low (27% of the gap). This is no independent check. A 4×4 k-mesh moved r²SCAN's formation energies of seven defects by up to 0.03 eV (about 1%) in a stack on Si that is 12 Å wide, and a Si vacancy's by 0.18 eV (about 5%) in one of 11 Å. The search for forms had one round unless the method says two, and it can miss a lower one, above all in a glass. After one round, a harder search put some charge over 0.1 eV lower in r²SCAN in 18 of 70 random defects, by 0.55 eV on average (19% of those formation energies) and up to 1.3. After two, a third round did so in 8 of 50 others, by 0.47 eV on average (23% of those formation energies) and up to 1.0. A state with fewer than two unpaired electrons had our DFT code's light search for lower electronic states, and its standard one lowered none of 180 such states. In 139 defects, VASP's r²SCAN levels on the same structures differed by 0.02 eV on average (0.8% of the first layer's HSE06 gap). In 73 cases drawn at random, a wider search from another seed found a passivated form over 0.1 eV lower in r²SCAN for 21, by up to 3.44 eV (74% of its binding energy). In 69 cases, VASP's r²SCAN binding energy on the same structures differed by 0.03 eV on average (0.5%).", "notes": ["The passivated site is the clean stack's own, which was built round this H.", "In each charge the search preferred forms in which the passivant stays as a cap on that atom. One with other bonds can be lower.", "Where a charge has rebonded, that goes into its binding and reaction energies too.", "Bare: In HSE06's charge −1 every held start rebonded, so that the defect left the site at which it was made, or spread into the glass. A level to a charge that stayed includes that rearrangement, which needn't be undone when the carrier returns.", "With the passivant: No other charge was run, as no form had an orbital at the defect that could take one in that range. This cell can't show a shallow level."], "conventions": "Edges, levels and orbitals count from each functional's own valence edge of amorphous Si₃N₄, where that layer comes nearest to the bare defect. A built-in field makes that edge vary with depth, which moves any energy that changes the charge. A binding energy is what it takes to remove the passivant, and a reaction energy is negative where passivation gives energy off. An energy at an edge or at mid-gap has the Fermi level there in amorphous Si₃N₄, and each defect in its lowest held charge. Atoms keep their numbers in the clean stack, added ones follow those, and z runs across the layers. Each near atom is at its periodic image nearest the defect, so a bond may cross the cell's edge. An IAO charge is an atom's charge in our DFT code's intrinsic atomic orbitals.", "band_edges_eV": {"HSE06": {"amorphous Si₃N₄": {"valence": 0.0, "conduction": 4.44}, "amorphous SiO₂": {"valence": -2.76, "conduction": 4.71}}, "HISS": {"amorphous Si₃N₄": {"valence": 0.0, "conduction": 5.27}, "amorphous SiO₂": {"valence": -2.97, "conduction": 5.58}}, "TASK": {"amorphous Si₃N₄": {"valence": 0.0, "conduction": 4.51}, "amorphous SiO₂": {"valence": -2.69, "conduction": 5.81}}, "r²SCAN": {"amorphous Si₃N₄": {"valence": 0.0, "conduction": 3.55}, "amorphous SiO₂": {"valence": -2.53, "conduction": 3.84}}}, "binding_energy_eV": {"against a free H atom": {"with both in charge 0": {"HSE06": 3.66, "HISS": 3.76, "r²SCAN": 3.66}, "at the valence edge": {"HSE06": 1.88, "HISS": 1.53, "r²SCAN": 2.64}, "at mid-gap": {"HSE06": 2.89, "HISS": 3.1, "r²SCAN": 2.7}, "at the conduction edge": {"HSE06": 0.66, "HISS": 0.47, "r²SCAN": 0.93}}}, "reaction_energy_at_mid-gap_eV": {"exchanging atoms with H₂ molecules": {"HSE06": -0.62, "HISS": -0.84, "r²SCAN": -0.37}}, "effect on the gap of amorphous Si₃N₄": {"bare, it has a deep level in the gap, with a charge that has rebonded; with the passivant, it is neutral across the gap": ["HSE06", "HISS", "r²SCAN"]}, "lowest_held_charges_as_the_Fermi_level_rises_through_that_gap": {"bare": {"HSE06": ["+1", "−1"], "HISS": ["+1", "−1"], "TASK": ["+1", "−1"], "r²SCAN": ["+1", "−1"]}, "passivated": {"HSE06": ["0"], "HISS": ["0"], "r²SCAN": ["0"]}}, "charge_transition_levels_eV": {"bare": {"+1/0, which are never the lowest together in HSE06": {"HSE06": 1.78, "HISS": 2.23, "TASK": 1.36, "r²SCAN": 1.02}, "+1/−1": {"HSE06": 1.61, "HISS": 2.11, "TASK": 1.14, "r²SCAN": 0.92}, "0/−1, which are never the lowest together in HSE06": {"HSE06": 1.45, "HISS": 1.98, "TASK": 0.92, "r²SCAN": 0.82}}, "passivated": "No deep level was found."}, "agreement_of_the_functionals": {"spread_of_the_binding_energy_at_mid-gap": "0.40 eV, or 14% of HSE06's binding energy", "all_give_the_reaction_with_the_elements_one_sign": true, "all_give_one_effect_on_the_gap": true}, "bare_at_mid-gap_in_HSE06": [{"charge": "−1", "net_spin_moment_mu_B": 0, "atoms": [{"atom": "Si96", "bonds_angstrom": {"N84": 1.707, "N37": 1.707, "N29": 1.746, "Si188": 2.325}, "bond_angles_degrees": [100.7, 105.2, 108.3, 111.0, 112.0, 117.9], "iao_charge": 1.1, "iao_charge_in_the_clean_stack": 1.33}, {"atom": "N39", "bonds_angstrom": {"Si107": 1.624, "Si150": 1.636}, "bond_angles_degrees": [132.8], "iao_charge": -1.23, "iao_charge_in_the_clean_stack": -1.15}, {"atom": "Si188", "bonds_angstrom": {"N30": 1.714, "N88": 1.717, "N3": 1.735, "Si96": 2.325}, "bond_angles_degrees": [103.1, 105.9, 106.8, 109.7, 111.7, 118.7], "iao_charge": 1.17, "iao_charge_in_the_clean_stack": 1.5}], "new_bonds_angstrom": {"Si96–Si188": 2.32}, "broken_bonds_angstrom": {"N39–Si188": 3.09}, "largest_move_of_a_host_atom_angstrom": {"within 5 Å": 1.19, "beyond": 0.25}, "included_correction_for_periodic_images_eV": 0.14}], "passivated_in_HSE06": [{"charge": "0", "net_spin_moment_mu_B": 0, "atoms": [{"atom": "Si96", "bonds_angstrom": {"H97": 1.434, "N37": 1.686, "N84": 1.688, "N29": 1.725}, "bond_angles_degrees": [103.0, 106.1, 108.5, 112.1, 112.2, 115.0], "iao_charge": 1.33, "iao_charge_in_the_clean_stack": 1.33}, {"atom": "H97", "bonds_angstrom": {"Si96": 1.434}, "iao_charge": -0.18, "iao_charge_in_the_clean_stack": -0.18}], "distances_across_the_defect_angstrom": {"Si96–H97": 1.43}, "largest_move_of_a_host_atom_angstrom": {"within 5 Å": 0.01, "beyond": 0.0}, "included_correction_for_periodic_images_eV": 0.0, "near_atoms_angstrom": {"Si96": [-0.01, 0.08, -0.71], "H97": [0.01, -0.08, 0.71], "N84": [1.09, -1.05, -1.32], "N37": [-1.57, -0.03, -1.34], "N29": [0.5, 1.65, -1.2], "H85": [1.41, -1.72, -0.63], "N30": [0.9, -0.76, 2.59], "Si188": [-0.41, 0.26, 2.89], "N88": [0.16, 1.78, 2.39], "N3": [-1.94, -0.38, 2.31], "Si105": [-2.67, 1.28, -1.12], "Si166": [-2.38, -1.51, -1.62], "H101": [-0.63, -2.67, 1.75], "Si115": [-0.4, 3.06, -1.11], "Si177": [1.5, 1.47, -2.55], "Si100": [0.57, -2.43, 2.54], "Si171": [1.75, -1.25, -2.89], "H89": [-0.45, 2.58, 2.54], "N9": [1.14, 0.17, -3.66]}}], "hydrogen's_vibrations_in_r²SCAN": {"charge": "0", "stretches_with_only_that_bond's_atoms_moving_per_cm": [{"bond": "Si96–H97", "length_angstrom": 1.432, "with_H": {"harmonic": 2579, "anharmonic_fundamental": 2535}, "with_D": {"harmonic": 1856, "anharmonic_fundamental": 1833}}], "harmonic_modes_of_its_H_with_all_other_atoms_held_per_cm": [717, 812, 2547], "their_zero_point_energy_eV": {"H": 0.253, "D": 0.179}}, "run_times": ["r²SCAN relaxation in our DFT code, 10 runs (263 to 264 atoms): 46 to 258 s each on 16 vCPUs (AMD EPYC).", "search of the defect's forms with the learned potential PET-MAD, 2 runs (263 to 264 atoms): 398 to 433 s each on 16 vCPUs (AMD EPYC).", "r²SCAN single point with a search for lower states in our DFT code, 5 runs (263 to 264 atoms): 84 to 186 s each on 16 vCPUs (AMD EPYC).", "r²SCAN rough single points on the proposed forms in our DFT code, 2 runs (263 to 264 atoms): 70 to 75 s each on 16 vCPUs (AMD EPYC).", "HSE06 relaxation in our DFT code, 6 runs (263 to 264 atoms): 13 to 23 s each on one H200.", "HSE06 single point with a search for lower states in our DFT code (264 atoms): 33 s on one H100.", "HSE06 single point with a search for lower states in our DFT code, 4 runs (263 to 264 atoms): 27 to 42 s each on one H200.", "relaxations with a learned potential, and not DFT (264 atoms): 9 s on one shared H100.", "HISS single point with a search for lower states in our DFT code, 4 runs (263 to 264 atoms): 40 to 53 s each on one H200.", "HISS single point with a search for lower states in our DFT code (263 atoms): 57 s on one H100.", "TASK single point with a search for lower states in our DFT code, 4 runs (263 to 264 atoms): 91 to 141 s each on 16 vCPUs (AMD EPYC).", "r²SCAN displacements of hydrogen in our DFT code (264 atoms): 271 s on 16 vCPUs (AMD EPYC)."]}